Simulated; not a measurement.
{"formula": "TiMo2AlC2", "space_group": "P6_3/mmc", "property": "electron–phonon coupling and superconductivity", "method": {"name": "Harmonic phonons and their coupling to the electrons by linear response in r²SCAN, without spin–orbit coupling, and then the isotropic Eliashberg equations, with an assumed μ* of 0.13, the conventional value (arXiv:cond-mat/9604124), which we take at the phonons' root mean square energy", "program": "dft", "known_error": "In our tests on 39 superconductors it gave 0.3 to 5.5 times the measured transition temperature, and typically 1.3 times, on 20 its λ was typically 1.5 times the value inferred from experiment, and a few metals that hardly superconduct, or don't, got transitions of up to 12 K."}, "notes": ["The mesh of phonons stands for a supercell 12 Å wide. The electrons' smearing of 0.4 eV, with which the phonons were calculated, can hide a weak charge-density wave. For the sums over the Fermi surface, the phonons and their coupling were interpolated onto a much denser mesh.", "Spin fluctuations are left out, and if they are strong here they would lower the transition, or remove it.", "Our own script gets the gap at 0 K, which is Δ and not 2Δ, from the isotropic transition by Mitrović's fit, the coherence length from that gap, and the penetration depth from λ and the plasma energy, as means over directions for a crystal without defects."], "caution": "Some of these results are doubtful; see the notes after them.", "values": {"electron_phonon_coupling_lambda": 0.57, "lambda_by_the_element_that_moves": {"Ti": 0.06, "Mo": 0.35, "Al": 0.08, "C": 0.08}, "three_lowest_branches_share_of_lambda_percent": 22, "most_strongly_coupled_share_of_the_zone_that_gives_half_of_lambda_percent": 37, "superconducting_temperature_K": 3.4, "superconducting_temperature_at_other_mu_star_K": {"0.10": 5.2, "0.16": 2.1}, "superconducting_temperature_anisotropic_K": 3.7, "superconducting_temperature_by_mcmillans_formula_K": 3.9, "superconducting_temperature_by_allen_and_dynes_formula_K": 4.0, "superconducting_gap_meV": 0.53, "gap_spread_percent": 25, "london_penetration_depth_nm": 74, "coherence_length_nm": 81, "sommerfeld_coefficient_with_phonon_enhancement_mJ_per_K2_per_mol_of_formula_units": 11, "states_of_both_spins_at_fermi_level_per_eV_per_atom": 0.5, "plasma_energy_eV": 3.3, "root_mean_square_fermi_speed_1e6_m_per_s": 0.32, "coupling_weighted_logarithmic_mean_phonon_energy_meV": 25, "coupling_weighted_root_mean_square_phonon_energy_meV": 35, "lambda_times_mean_square_phonon_energy_meV2": 710, "phonon_energy_below_which_half_of_lambda_lies_meV": 23, "highest_phonon_energy_meV": 90}, "structure": {"cell": {"a": 2.988, "c": 18.74}, "sites": [["Ti", "2a", 0, 0, 0], ["Mo", "4f", "1/3", "2/3", 0.1336], ["Al", "2b", 0, 0, 0.25], ["C", "4f", "1/3", "2/3", 0.5684]], "relaxed_in": "r²SCAN", "starting_structure": "a calculated one from the Open Quantum Materials Database"}, "ground_state": {"method": "r²SCAN", "program": "dft", "energy_above_hull_meV_per_atom": 5, "magnetic_order": "none"}, "notes_on_the_results": {"notes": ["The density of states is averaged over much less than 0.1 eV, and a mean over that range differs from it.", "The anisotropic transition temperature is from equations that let the gap vary over the Fermi surface, and follow the density of states away from the Fermi level. At a quarter of that temperature, the middle 90% of the states at the Fermi level have gaps of 0.51 to 0.65 meV, a spread of 25% of their mean.", "With an eighth of the points on the mesh for the Fermi surface, λ comes out within 1%, and the transition 0.1 K higher. The full mesh's density of states is within 3% of the converged one. The phonons' own mesh wasn't refined. At q = (0, 0, 0.5) and q = (0.5, 0, 0.5) in the reciprocal axes of the cell that is given, where a distortion would double the primitive cell, the phonons are merely interpolated, so an instability there could be missed."]}, "run_times": {"this_property": ["r²SCAN single point, 2 runs (12 atoms): 7 s (128 k-points) and 37 s (867 k-points) on 4 vCPUs.", "r²SCAN relaxation (12 atoms, 294 k-points, 3 steps): 7 s on 16 vCPUs (AMD EPYC).", "r²SCAN DFPT electron–phonon coupling with its ground state, Boltzmann resistivity and Eliashberg equations (12 atoms, 432 k-points, 16-point q-mesh, 8,192-point fine k- and q-mesh): 29 min on 60 vCPUs (Intel Xeon).", "Together these used 29 vCPU-hours."]}}